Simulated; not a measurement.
{"formula": "Ag2ZnAlF7", "space_group": "Imma", "property": "refractive index and optical absorption", "method": {"name": "r²SCAN by independent particles, moved to HSE06's gap, without excitons, local fields, phonons or spin–orbit coupling", "program": "dft", "known_error": "In our tests on 54 crystals with direct gaps over 1.2 eV, it missed the refractive index measured below the gap by 3% on average, while Abbe numbers were about a quarter too high, and absorption near the edge was often only half the measured."}, "notes": ["The onsets share the error of HSE06's gap. In our tests on 80 compounds of Cu or Ag, HSE06 missed the measured gap by 0.35 eV on average, and was usually too narrow.", "The remaining notes are on the crystal's structure and ground state.", "r²SCAN puts Cu's and Ag's filled d levels too high, so such a compound's gap is typically 1 to 2 eV too narrow, and can close."], "caution": "Some of these results are doubtful; see the notes after them.", "values": {"refractive_index_at_long_wavelengths": 1.55, "electronic_permittivity": 2.4, "refractive_index_at_589_nm": 1.56, "birefringence_at_long_wavelengths": 0.001, "birefringence_at_589_nm": 0.001, "abbe_number": 66, "onset_of_direct_absorption_at_1_per_μm_eV": 4.94, "onset_above_band_gap_eV": 1.07, "onset_of_direct_absorption_at_10_per_μm_eV": 7.12, "direct_absorption_at_589_nm_per_μm": 0, "efficiency_of_an_ideal_solar_cell_0.5_μm_thick_by_direct_absorption_percent": 0.0}, "structure": {"cell": {"a": 7.205, "b": 10.118, "c": 7.61}, "sites": [["Ag", "4a", 0, 0, 0], ["Ag", "4c", 0.25, 0.25, 0.25], ["Zn", "4d", 0.25, 0.25, 0.75], ["Al", "4b", 0, 0, 0.5], ["F", "4e", 0, 0.25, 0.8641], ["F", "8h", 0, 0.0868, 0.2894], ["F", "16j", 0.18, 0.1105, 0.5719]], "relaxed_in": "r²SCAN", "starting_structure": "a calculated one from the Materials Cloud three-dimensional crystals database, as copied in the data set Massive Atomic Diversity"}, "ground_state": {"method": "r²SCAN", "program": "dft", "energy_above_hull_meV_per_atom": 1, "magnetic_order": "none"}, "notes_on_the_results": {"notes": ["Every transition is moved up by 1.61 eV, which makes the least direct gap 3.92 eV, as in HSE06. The band gap in HSE06 is 3.87 eV, and without phonons nothing is absorbed between the two.", "The transition across r²SCAN's least direct gap, at Γ, is forbidden or nearly so: its Kane energy 2|p|²/m is under 0.01 eV. The first transition at that point whose mean Kane energy is 1 eV or more lies 2.98 eV higher.", "Direct absorption that is under 1 per μm, but can still matter in a thick piece, begins at the least direct gap of 3.92 eV.", "Some polarisation reaches 1 per μm at 4.88 eV, and at 4.98 eV all of them do, a spread of 0.10 eV. By axis, it is first reached at 4.97 eV along a, 4.88 eV along b and 4.98 eV along c.", "Up to 11 eV, the mean ε₂, smoothed, has a peak of 0.98 at 8.3 eV.", "Spin–orbit coupling, which is left out, narrows the band gap by 0.06 eV, and may move the onsets by as much."]}, "run_times": {"this_property": ["HSE06 single point with band energies (22 atoms, 45 k-points, bands at 1 k-point): 77 s on 16 vCPUs (AMD EPYC).", "r²SCAN single point with independent-particle optics, 2 runs (22 atoms, 4×4×4 k-mesh): 21 s (1 k-point for the optics, 31 empty bands) and 7.2 min (62 empty bands) on 4 vCPUs (AMD EPYC).", "Together these used 51 vCPU-minutes."]}}